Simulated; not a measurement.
{"formula": "CoSbAsO6", "space_group": "P-31c", "property": "lattice thermal conductivity", "of": {"temperature_K": 300}, "method": {"name": "the phonons' Boltzmann equation with three-phonon, four-phonon and isotope scattering but none by spins, and wave-like tunnelling between branches, on forces from r²SCAN+U", "program": "The DFT code, phono3py 4.13 and FourPhonon 1.3, with our own scripts for the force constants", "known_error": "In our test of r²SCAN near 300 K on 44 crystals that are bonded in three dimensions, it lay typically 13% above single crystals' measured values and 50% above polycrystals', and one in ten was off by a factor of 2. None of those was a metal or a magnet, or held hydrogen."}, "notes": ["Sb and As are ordered here on sites with like surroundings, over which a real sample may mix them at random. The conductivity is the ordered model's. Scattering by disorder is left out, so the disordered alloy's may be several times lower, above all where it mixes unlike masses.", "The conductivity is a mean over directions, for the perfect lattice as it is at 0 K, whether or not that survives to this temperature.", "The force constants were fitted to the forces in 78 randomly displaced supercells, with Born charges found by perturbation theory with PBEsol+U, on the crystal as relaxed in that, with a U of 3.32 eV on Co.", "The forces are those of the antiferromagnetic state that was calculated, at 0 K. Heat that the spins carry is left out, and so is their scattering of phonons. That scattering would lower the lattice's part, above all where the spins are disordered. In our test at 300 K, MnF₂, MnO and MnTe, and NiO and Fe₂O₃ with a U, came out at 0.7 to 1.4 times their measured conductivities, but Cr₂O₃ at 3.4 times.", "The strongest bonds set the cubic forces' share, which says little of a loosely held atom.", "The carriers' medians are weighted by the heat that each mode carries, and that of the free path needn't be the product of the other two. These medians follow whichever modes still carry the heat, so more scattering can raise them.", "Branches are counted from the lowest at each wavevector.", "The phonons' mesh has 405 wavevectors, and a listed mode's share of the heat is that of all its equivalent wavevectors together. The modes nearest Γ also stand for the longer waves that the mesh misses, so their shares, and those of the lowest frequencies, depend on the mesh.", "Tunnelling between branches is in the conductivity, and is left out of the shares of the heat and of the medians.", "The heat capacity and the diffusivity too are the vibrations' alone.", "Wavevectors q are in the reciprocal axes of the conventional cell.", "The values leave out spin–orbit coupling.", "The remaining notes are on the crystal's structure and ground state.", "In our tests on oxides, the gap in r²SCAN with a U missed measured ones by 0.5 eV on average, and was about as often too wide as too narrow.", "r²SCAN+U can choose the wrong magnetic order, or give one to a crystal that really has none."], "structure": {"cell": {"a": 5, "c": 8.946}, "sites": [["Co", "2b", 0, 0, 0], ["Sb", "2c", "1/3", "2/3", 0.25], ["As", "2d", "2/3", "1/3", 0.25], ["O", "12i", 0.0215, 0.3685, 0.6346]], "relaxed_in": "r²SCAN+U (U = 2.3 eV on Co)", "starting_structure": "a calculated one from the Alexandria database"}, "values": {"conductivity_W_per_m_K": 12, "conductivity_by_axis_W_per_m_K": {"a": 13, "b": 13, "c": 8.1}, "isotopically_pure_conductivity_W_per_m_K": 12, "conductivity_in_100_nm_grains_W_per_m_K": 7.2, "conductivity_by_axis_within_one_100_nm_grain_W_per_m_K": {"a": 8.4, "b": 8.4, "c": 4.9}, "frequency_below_which_heat_is_carried_in_100_nm_grains_cm-1": {"50%": 107, "90%": 285}, "percent_of_heat_by_the_lowest_three_branches_in_100_nm_grains": 47, "lattice_thermal_diffusivity_mm2_per_s": 4.3, "isochoric_heat_capacity_MJ_per_m3_K": 2.73, "heat_carriers": {"median_free_path_nm": 52, "median_speed_km_per_s": 3.5, "median_lifetime_ps": 13, "percent_of_heat_capacity_that_carries_half_the_heat": 1.0}, "frequency_below_which_heat_is_carried_cm-1": {"50%": 81, "90%": 226}, "percent_of_heat_by_frequency_cm-1": {"0 to 50": 17, "50 to 100": 43, "100 to 150": 22, "150 to 200": 4, "200 to 250": 5, "250 to 300": 3, "300 to 350": 1, "over 350": 4}, "percent_of_heat_by_branch": {"1": 12, "2": 26, "3": 21, "4": 7, "5": 12, "6": 2, "7 to 54": 18}, "modes_that_carry_the_most_heat": [{"branch": 3, "at": "q = (1/9, 0, 0)", "equivalent_wavevectors": 6, "frequency_cm-1": 64, "speed_km_per_s": 7.4, "lifetime_ps": 30, "percent_of_heat": 8.2}, {"branch": 2, "at": "q = (1/9, 0, 1/5)", "equivalent_wavevectors": 12, "frequency_cm-1": 40, "speed_km_per_s": 3.5, "lifetime_ps": 48, "percent_of_heat": 5.1}, {"branch": 3, "at": "q = (1/9, 0, 1/5)", "equivalent_wavevectors": 12, "frequency_cm-1": 72, "speed_km_per_s": 6.6, "lifetime_ps": 14, "percent_of_heat": 5.1}, {"branch": 2, "at": "q = (1/9, 0, 0)", "equivalent_wavevectors": 6, "frequency_cm-1": 33, "speed_km_per_s": 3.8, "lifetime_ps": 63, "percent_of_heat": 4.6}, {"branch": 3, "at": "q = (0, 0, 1/5)", "equivalent_wavevectors": 2, "frequency_cm-1": 40, "speed_km_per_s": 5.3, "lifetime_ps": 77, "percent_of_heat": 3.5}, {"branch": 2, "at": "q = (1/9, 0, 2/5)", "equivalent_wavevectors": 12, "frequency_cm-1": 61, "speed_km_per_s": 3.4, "lifetime_ps": 42, "percent_of_heat": 3.2}, {"branch": 1, "at": "q = (1/9, 0, 1/5)", "equivalent_wavevectors": 12, "frequency_cm-1": 40, "speed_km_per_s": 3.6, "lifetime_ps": 21, "percent_of_heat": 2.2}, {"branch": 5, "at": "q = (2/9, 0, 1/5)", "equivalent_wavevectors": 12, "frequency_cm-1": 128, "speed_km_per_s": 6.4, "lifetime_ps": 8.5, "percent_of_heat": 2.2}], "heat_capacity_weighted_anharmonic_linewidth_percent_of_frequency": 1.1, "cubic_forces_at_classical_thermal_displacements_percent_of_harmonic": 11, "four_phonon_percent_of_heat_carrying_phonons_scattering": 5, "tunnelling_percent_of_conductivity": 2}, "ground_state": {"method": "r²SCAN+U", "program": "dft", "energy_above_hull_meV_per_atom": 55, "magnetic_order": "antiferromagnetic"}, "notes_on_the_results": {"notes": ["The conductivity would be 5% higher without four-phonon scattering, and 1% higher in the relaxation-time approximation.", "Our own correction for the longest sound waves, which phono3py's mesh samples poorly, gives 13% of the conductivity.", "The grains' walls are taken to scatter every phonon. The conductivity in grains includes 0.28 W/(m K) of tunnelling, which was calculated again with the walls' scattering added to the modes' widths. The values by axis within one grain include tunnelling.", "By the fitted force constants, the lowest optical mode at Γ is 83 cm⁻¹, moving the atoms mostly perpendicular to c, with 45% of its kinetic energy on Sb, 29% on O and 26% on As; and the lowest mode of the waves that double the cell, at A, is 55 cm⁻¹, moving the atoms mostly perpendicular to c, with 38% of its kinetic energy on Sb, 28% on O, 23% on As and 12% on Co. A mode can be low because its atoms are heavy, so these shares needn't show which atom is held most loosely.", "A separate calculation of its harmonic spectrum, by frozen waves, found no imaginary mode at its own wavevectors."]}, "run_times": {"this_property": ["Drawing of randomly displaced supercells: 2 s on 4 vCPUs (AMD EPYC).", "r²SCAN+U single point, 82 runs (spin-polarised): from 13 s (54 atoms, 6 k-points) to 2.6 min (90 atoms, 6 k-points) on 16 vCPUs, summing to 57 min.", "PBEsol+U single point, 4 runs (18 atoms, spin-polarised): from 13 s (48 k-points, light settings) to 32 s (75 k-points) on 4 vCPUs (Intel Xeon), summing to 74 s.", "PBEsol+U single point (18 atoms, 320 k-points, spin-polarised): 10 s on 16 vCPUs (AMD EPYC).", "PBEsol+U search for the lowest filling of the orbitals, 2 runs (18 atoms, 18 k-points, spin-polarised, light settings): 9 to 37 s each on 4 vCPUs (Intel Xeon).", "PBEsol+U relaxation (18 atoms, 75 k-points, spin-polarised, 7 steps): 8 s on 16 vCPUs (AMD EPYC).", "PBEsol+U single point with band energies, 2 runs (18 atoms, 320 k-points, spin-polarised): 20 s (bands at 72 k-points) and 23 s (bands at 14 k-points) on 16 vCPUs (Intel Xeon).", "PBEsol+U DFPT permittivity and Born charges with their ground state (18 atoms, 75 k-points, further k-points of its own for the field's response, spin-polarised): 61 s on 16 vCPUs (Intel Xeon).", "phono3py and FourPhonon, phonon Boltzmann transport with three-phonon scattering and randomly sampled four-phonon processes, after a fit of force constants to given forces (18 atoms, 405 three-phonon q-points): 3.8 min on 16 vCPUs (AMD EPYC).", "Together these used 17 vCPU-hours."]}}